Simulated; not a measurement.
{"formula": "In2HfI6", "space_group": "R-3", "property": "spin–orbit splittings at the band edges", "method": {"name": "r²SCAN with spin–orbit coupling", "program": "dft", "known_error": "In our tests on 11 semiconductors with no atom heavier than tellurium, r²SCAN's split-off energies were typically 5% under the measured ones (in Carrier and Wei, arXiv:cond-mat/0403409), while its gaps are usually too narrow, and its spin splittings have had only one test against measurement (Sakano et al., arXiv:1205.3005)."}, "notes": ["The bands, and so the gap, were made self-consistent with spin–orbit coupling, with no atom moved.", "The crystal has an inversion, which with time reversal keeps every level twofold, so no band's spins are split.", "Coordinates of k are in the reciprocal axes of the conventional cell.", "The remaining notes are on the crystal's structure and ground state.", "The gap of a halide in r²SCAN+rVV10 is typically 25 to 35% too narrow, by our tests.", "With spin–orbit coupling a gap in r²SCAN+rVV10 is usually too narrow, so it needn't be nearer the real one than the gap without."], "caution": "The crystal's structure or ground state is in some doubt; see the notes after the results.", "values": {"r²SCAN_gap_without_the_coupling_eV": 2.0, "r²SCAN_gap_with_the_coupling_eV": 1.89, "valence_top_at": "zone-boundary point k = (0, 0.5, 1)", "conduction_bottom_at": "Γ", "valence_spin_splitting_meV": 0, "valence_spin_splitting_coefficient_α_eV_Å": 0, "conduction_split_off_energy_eV": 0.26, "conduction_spin_splitting_meV": 0, "conduction_spin_splitting_coefficient_α_eV_Å": 0}, "structure": {"cell": {"a": 8.019, "c": 19.287}, "sites": [["In", "6c", 0, 0, 0.2969], ["Hf", "3a", 0, 0, 0], ["I", "18f", 0.0751, 0.3202, 0.0847]], "relaxed_in": "r²SCAN+rVV10", "starting_structure": "a calculated one, made by putting other elements into a structure from the Materials Project or the Crystallography Open Database and relaxing it with the learned potential PET-OMat"}, "ground_state": {"method": "r²SCAN+rVV10", "program": "dft", "energy_above_hull_meV_per_atom": 12, "magnetic_order": "none"}, "notes_on_the_results": {"notes": ["Without the coupling, the conduction edge at Γ has three levels within 50 meV. With it, the second pair of levels there lies 9.9 meV higher than the first, and the third 266 meV higher. That fits one threefold level which the crystal field has split, with a split-off energy of 257 meV, though the levels' orbitals weren't examined.", "Without the coupling, the valence edge isn't a threefold level that lies clear of the other bands, so it gets no split-off energy.", "The remaining notes are on the crystal's structure and ground state.", "The crystal's relaxation moved far from the starting structure.", "The crystal lies 12 meV per atom above another structure of this formula, one from OQMD in space group P2_1/c."]}, "run_times": {"this_property": ["r²SCAN single point, 2 runs (9 atoms): 4 s (3×3×3 k-mesh) and 33 s (5×5×5 k-mesh) on 4 vCPUs (Intel Xeon).", "r²SCAN single point with band energies, 3 runs (9 atoms, 3×3×3 k-mesh): from 9 s (bands at 30 k-points) to 14 s (bands at 47 k-points) on 4 vCPUs (Intel Xeon), summing to 35 s.", "r²SCAN+SOC single point with band energies (9 atoms, 3×3×3 k-mesh, with a search for the band edges over many further k-points): 17 s on 16 vCPUs (Intel Xeon).", "Together these used 9.3 vCPU-minutes."]}}